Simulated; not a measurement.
{"formula": "Ce2Ac2O7", "space_group": "Fd-3m", "property": "orbital make-up of the electronic states", "method": {"name": "r²SCAN, with Löwdin's projections of the states", "program": "our DFT code", "known_error": "In our tests on 61 crystals, our DFT code and VASP agreed within 0.05 eV on a centre and 1 point on a share nine times in ten, but another choice of orbitals often changes a share by 10 to 60% of itself, and typically moves a centre by 0.1 eV, or by 0.3 for an early metal's d and 0.7 for a metal's p."}, "notes": ["Our DFT code projects the states on free atoms' orbitals, made orthogonal by Löwdin's method, and our own script averages over energy, so counts and shares are approximate.", "A shell's centre is the mean energy of the middle 80% of its filled states, over all its element's atoms, and its marks are the means around their 10% and 90% points. Its count includes its share of the bonds, so a formally empty shell has one too.", "What a shell has below the lowest energy that is counted, as in the 2s bands of N, O and F, is left out, so its count can be short.", "Energies are from the valence-band top, and states are counted down to −12 eV. A shell may have gaps between its marks, so its centre is a mean and needn't be a level. Weight in a distant band can pull a mark far out, and the centre too.", "The shares of the highest filled and the lowest empty state are means over any states that are degenerate with them. Those within 0.3 eV can differ, since a flatter band nearby can outweigh that state.", "The rest of the states lies in shells that aren't named, such as most elements' outer s, or in no orbital, as between the atoms. Most metals' empty p shells aren't projected on, so their neighbours' counts and shares take in part of that weight.", "The d shells of Ce and Ac are wide enough to take in part of the neighbours' states, so their weight in the filled states can be too high.", "The f shell of Ac is empty in the free atom, so its count is mixed in from other states, and its weight in the filled states depends much on the projection.", "These states are calculated without spin–orbit coupling, which would split Ce 4f.", "The remaining notes are on the crystal's structure and ground state.", "The gap in r²SCAN is typically 20 to 30% too narrow, by our tests.", "With spin–orbit coupling a gap in r²SCAN is usually too narrow, so it needn't be nearer the real one than the gap without."], "structure": {"origin_choice": 2, "cell": {"a": 11.395}, "sites": [["Ce", "16c", 0, 0, 0], ["Ac", "16d", 0.5, 0.5, 0.5], ["O", "8b", 0.375, 0.375, 0.375], ["O", "48f", 0.3393, 0.125, 0.125]], "relaxed_in": "r²SCAN", "starting_structure": "a calculated one from the Alexandria database"}, "values": {"filled_shells": {"Ce 5d": {"electrons_per_atom": 1.4, "centre_eV": -2.12, "lower_mark_eV": -2.8, "upper_mark_eV": -1.1}, "Ce 4f": {"electrons_per_atom": 0.9, "centre_eV": -0.74, "lower_mark_eV": -1.8, "upper_mark_eV": -0.1}, "Ac 6d": {"electrons_per_atom": 1.0, "centre_eV": -1.75, "lower_mark_eV": -2.7, "upper_mark_eV": -0.7}, "Ac 5f": {"electrons_per_atom": 0.4, "centre_eV": -1.07, "lower_mark_eV": -3.8, "upper_mark_eV": -0.3}, "O 2p": {"electrons_per_atom": 4.7, "centre_eV": -1.29, "lower_mark_eV": -2.5, "upper_mark_eV": -0.3}}, "shares_within_0.3_eV_of_the_valence_band_top_percent": {"O 2p": 81, "Ce 4f": 10, "Ac 5f": 2, "Ac 6d": 1, "Ce 5d": 1, "the rest": 6}, "shares_within_0.3_eV_of_the_conduction_band_bottom_percent": {"Ce 4f": 98, "O 2p": 1, "Ce 5d": 1}, "shares_of_the_highest_filled_state_percent": {"O 2p": 81, "Ce 4f": 11, "Ac 5f": 2, "the rest": 6}, "shares_of_the_lowest_empty_state_percent": {"Ce 4f": 97, "Ce 5d": 2, "the rest": 1}}, "ground_state": {"method": "r²SCAN", "program": "our DFT code", "energy_above_hull_meV_per_atom": 0, "magnetic_order": "none"}, "run_times": {"this_property": ["Our DFT code, r²SCAN single point with density of states (22 atoms, 4×4×4 k-mesh, 9×9×9 k-mesh for the density of states): 45 s on 16 vCPUs (Intel Xeon)."]}}